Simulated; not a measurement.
{"formula": "La2AlVO6", "space_group": "P2_1/c", "property": "Bader charges", "method": {"name": "r²SCAN+U (U = 1 eV on V), with Bader's analysis of the density", "program": "our DFT code", "known_error": "In our tests on over 100 crystals, our DFT code's and VASP's mean charges of an element differed by 0.01 e in the median, and by about 0.3 e at most, in perchlorates, where our DFT code's match a calculation with all the electrons."}, "notes": ["A Bader charge is not an oxidation state: in a salt it's usually smaller, and in an alloy it also counts how the atoms share the space.", "Our own script averages the atoms' charges, and gives any maximum of the density on a bond between two like atoms of a non-metal or metalloid to those atoms.", "The remaining notes are on the crystal's structure and ground state.", "In our tests on oxides, the gap in r²SCAN with a U missed measured ones by 0.5 eV on average, and was about as often too wide as too narrow.", "r²SCAN+U can choose the wrong magnetic order, or give one to a crystal that really has none."], "structure": {"cell": {"a": 5.454, "b": 5.414, "c": 9.53, "beta": 124.85}, "sites": [["La", "4e", 0.2469, 0.0123, 0.7497], ["Al", "2a", 0, 0, 0], ["V", "2d", 0.5, 0, 0.5], ["O", "4e", 0.1974, 0.2394, 0.4672], ["O", "4e", 0.2266, 0.7302, 0.4669], ["O", "4e", 0.3028, 0.0043, 0.2398]], "relaxed_in": "r²SCAN+U (U = 1 eV on V)", "starting_structure": "a calculated one from the Alexandria database"}, "values": {"mean_charges_e": {"La": 2.14, "Al": 2.59, "V": 1.93, "O": -1.47}, "mean_basin_volumes_Å3": {"La": 17.1, "Al": 3.1, "V": 7.5, "O": 11.8}}, "ground_state": {"method": "r²SCAN+U", "program": "our DFT code", "energy_above_hull_meV_per_atom": 9, "magnetic_order": "antiferromagnetic"}, "run_times": {"this_property": ["Our DFT code, r²SCAN+U single point with Bader charges (20 atoms, 200 k-points, spin-polarised): 61 s on 16 vCPUs (AMD EPYC)."]}}